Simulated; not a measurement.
{"formula": "InAs", "crystal": "InAs", "space_group": "F-43m", "property": "how much a point defect lowers the lattice thermal conductivity", "of": {"defect": "Sn on As's site", "site": "4c (0.25, 0.25, 0.25)", "charge": -1, "unpaired_electrons": 0, "guest's_distance_from_that_site_in_r²SCAN_Å": 0.01, "masses_amu": {"Sn": 118.7, "As": 74.9}, "1e20_per_cm3_as_percent_of_the_atoms": 0.29}, "series": ["Defects on As's site in InAs, at a charge of −1, as scatterers of heat", "Sn on As's site in InAs, at each charge, as a scatterer of heat", "Sn on As's site in different crystals, at a charge of −1, as a scatterer of heat"], "method": {"programs": "VASP 6.6.1 for the forces, phono3py 4.13 for three-phonon scattering and the Boltzmann equation, FourPhonon 1.3 for four-phonon scattering, and our own scripts for the sum over the three lowest branches, isotope scattering (by Tamura's formula), relaxations, force constants and T-matrix", "steps": ["The defect's spin and starting structure were taken from a separate search of ours in VASP, among several structures. By that search's energies in r²SCAN+rVV10, set against HSE06's band edges, this is its stable charge for Fermi levels from 0.4 to 0.43 eV above the valence-band top, in a gap of 0.43 eV.", "It was relaxed in r²SCAN in supercells of 64 and 216 sites, and from r²SCAN's structure in HSE06 and in PBEsol in 64, each at that method's own lattice constants, in a uniform background charge. Since one k-point can distort a defect in the small supercell, r²SCAN relaxed it there with 4 symmetric ones, and the force that one alone then leaves was taken out of the other two methods' relaxations. Its distances and stretching constants are given for the large supercell in r²SCAN, and for the small one in the other two.", "In each of those, force constants were calculated for the guest and its first neighbours, and for any far-moved or spin-bearing atoms and their neighbours, by moves of ±0.02 Å, with symmetry used for equivalent atoms. In r²SCAN's small supercell that was done for the nearest 17 atoms, out to about the second neighbours, and every method takes the outer ones' part from there. HSE06 and PBEsol take the change from the small supercell to the large one from r²SCAN. Further out, to about 12 Å, the change in the force constants comes from the defect's strain and the pure crystal's third-order constants.", "Each phonon's rate of scattering is the T-matrix's, which holds to all orders for one defect in an endless crystal (after Mingo and others, 2010). It's averaged over the defect's orientations, multiplied by the concentration, and added to the phonon's other rates. A rate that is given for a frequency is a weighted mean over the phonons within about 12% of it, each scaled to it as the fourth power (or within about 20% and as the square, for the pure crystal's). So near a sharp resonance it can be far from the rate at that very frequency. Mass and bonds interfere, so their separate parts don't add up to the whole. A resonance here is a frequency at which one scattering channel's phase shift rises through an odd multiple of π/2, where that channel scatters as strongly as it can. It may be sharp or very broad, and is counted only if the shift goes on by at least 0.1π before it falls back. The shifts are found with the crystal's spectrum smoothed over about 0.2% of its highest frequency, so a resonance that needs a sharper feature of that spectrum, such as a flat band's edge, isn't counted. In 200 tests on coarser grids of frequencies and wavevectors, 96% gave the same result within 3%. In the others the lowest resonance moved by up to 60%, or was found on only one grid.", "The pure crystal was relaxed in each method, at 0 K and with no thermal expansion. HSE06's was relaxed in r²SCAN with the hybrid's change in the forces and stress added, as found in a supercell of 64 atoms.", "Its harmonic force constants come from moving each atom by ±0.02 Å, in r²SCAN in a supercell of 216 atoms. HSE06's and PBEsol's are those, plus the method's own difference from r²SCAN in 64 atoms. Each supercell has one k-point, away from Γ, and a cutoff of 420 eV. The host's In has its d shell in the PAW core. The dipoles' long-range part has VASP's Born charges in PBEsol, and the electronic permittivity in HSE06 from our DFT code. It's multiplied by 1.01 in HSE06 and 0.86 in PBEsol, as fitted to their distant force constants.", "Its third- and fourth-order constants were fitted to the forces in small, randomly shaken supercells, in r²SCAN and in PBEsol. HSE06 has no fit of its own. It takes r²SCAN's, with the third order multiplied by 1.03, the ratio of the two methods' cubic forces in one shaken supercell.", "The conductivity is the lattice's alone, with three-phonon, four-phonon and natural isotope scattering, and is a mean over directions unless one is named. Relaxation times were summed over a mesh of 29,791 wavevectors, except in the three lowest branches, which our own script summed over 6,000 distinct ones that crowd towards Γ. There the three- and four-phonon rates are interpolated, with the three-phonon ones near Γ calculated on meshes two and four times as fine. For longer waves than were calculated, both are taken to fall as the square of the frequency. What the full solution of the Boltzmann equation adds to the relaxation times' result was taken from a mesh of 9,261 wavevectors, and the tunnelling between branches was added."], "known_error": "This method missed our pass mark against measurements at 300 K. For 11 impurities that give few free carriers, r²SCAN's added thermal resistivity is typically off by a factor of 1.6, either way, where the mark was 1.5. The worst three are off by 2.5 to 3, and the conductivity itself typically by 22%. Of 21 pairs of their samples that differ clearly, 15 are in the right order. A twelfth impurity gave no result. It's much worse for dopants that give free carriers. For five in Si, 3C-SiC and GaN, the measured added resistivity is typically four times r²SCAN's, and can be far more, probably because the carriers' own scattering is left out. So these values aren't those of a crystal with that many free carriers. The change in the force constants is cut off beyond the nearest atoms, in every method alike. Against r²SCAN's own forces for a frozen sound wave, on ten dopants, that put the bonds' part of the scattering off by about 10% in the middle of the acoustic band, and by a typical factor of 1.5 (2.7 at worst) at the lowest frequencies tested, either way. Against published calculations of 12 defects, r²SCAN's added resistivity is within 40% for nine. For three shallow dopants it's about two to four times smaller than theirs, which we haven't explained."}, "results": {"r²SCAN": {"mean_conductivity_at_300_K_without_free_carriers_W_per_m_K": {"pure": 25.3, "1e17 per cm³": 25.3, "1e18 per cm³": 25.1, "1e19 per cm³": 23.7, "1e20 per cm³": 18.1, "1e21 per cm³": 10.6}, "defects_per_cm3_that_lower_it_by": {"a tenth": 1.7e+19, "half": 5e+20}, "with_1e20_defects_per_cm3": {"fall_at_300_K_percent": 28, "added_thermal_resistivity_at_300_K_m_K_per_kW": 16, "conductivity_at_300_K_with_part_of_the_scattering_W_per_m_K": {"the change of mass alone": 23.2, "the change of the bonds alone": 19.8}, "other_conductivities_W_per_m_K": {"at 200 K": {"pure": 42.9, "with_defects": 26.9}, "at 400 K": {"pure": 17.5, "with_defects": 13.5}, "at 600 K": {"pure": 10.3, "with_defects": 8.76}, "with boundaries that limit free paths to 20 nm, at 300 K": {"pure": 3.37, "with_defects": 2.83}, "with boundaries that limit free paths to 100 nm, at 300 K": {"pure": 7.73, "with_defects": 5.78}, "with boundaries that limit free paths to 1000 nm, at 300 K": {"pure": 16.4, "with_defects": 11.3}}, "below_which_half_of_the_heat_is_carried_by_relaxation_times_at_300_K": {"frequency_THz": {"pure": 1.1}, "free_path_nm": {"pure": 420}}, "mean_scattering_rates_of_phonons_at_300_K_per_ns": {"0.5 THz": {"by_the_defects": 0.047, "by_their_mass_alone": 0.0096, "by_their_bonds_alone": 0.035, "in_the_pure_crystal": 2.8}, "1 THz": {"by_the_defects": 2.3, "by_their_mass_alone": 0.29, "by_their_bonds_alone": 1.3, "in_the_pure_crystal": 5.0}, "1.5 THz": {"by_the_defects": 68, "by_their_mass_alone": 4.3, "by_their_bonds_alone": 55, "in_the_pure_crystal": 29}, "2 THz": {"by_the_defects": 34, "by_their_mass_alone": 2.0, "by_their_bonds_alone": 28, "in_the_pure_crystal": 100}}}, "lowest_resonance": "none up to 2.8 THz, below which over 90% of the pure crystal's heat is carried", "the_guest's_neighbours": [{"to": "4 In", "distance_Å": 2.72, "stretching_constant_eV_per_Å2": 6.8}], "As's_neighbours_in_the_pure_crystal": [{"to": "4 In", "distance_Å": 2.65, "stretching_constant_eV_per_Å2": 5.2}], "principal_stiffnesses_against_moving_that_atom_alone_eV_per_Å2": {"Sn": [10.3, 10.3, 10.3], "As in the pure crystal": [9.4, 9.4, 9.4]}}, "HSE06": {"mean_conductivity_at_300_K_without_free_carriers_W_per_m_K": {"pure": 28.4, "1e17 per cm³": 28.4, "1e18 per cm³": 28.2, "1e19 per cm³": 26.7, "1e20 per cm³": 20.5, "1e21 per cm³": 11.8}, "defects_per_cm3_that_lower_it_by": {"a tenth": 1.8e+19, "half": 5e+20}, "with_1e20_defects_per_cm3": {"fall_at_300_K_percent": 28, "added_thermal_resistivity_at_300_K_m_K_per_kW": 14, "conductivity_at_300_K_with_part_of_the_scattering_W_per_m_K": {"the change of mass alone": 26.0, "the change of the bonds alone": 22.5}, "other_conductivities_W_per_m_K": {"at 200 K": {"pure": 47.7, "with_defects": 30.4}, "at 400 K": {"pure": 19.9, "with_defects": 15.4}, "at 600 K": {"pure": 11.9, "with_defects": 10.0}, "with boundaries that limit free paths to 20 nm, at 300 K": {"pure": 3.5, "with_defects": 2.95}, "with boundaries that limit free paths to 100 nm, at 300 K": {"pure": 8.21, "with_defects": 6.2}, "with boundaries that limit free paths to 1000 nm, at 300 K": {"pure": 18.0, "with_defects": 12.5}}, "below_which_half_of_the_heat_is_carried_by_relaxation_times_at_300_K": {"frequency_THz": {"pure": 1.1}, "free_path_nm": {"pure": 470}}, "mean_scattering_rates_of_phonons_at_300_K_per_ns": {"0.5 THz": {"by_the_defects": 0.039, "by_their_mass_alone": 0.0084, "by_their_bonds_alone": 0.029, "in_the_pure_crystal": 2.5}, "1 THz": {"by_the_defects": 1.5, "by_their_mass_alone": 0.23, "by_their_bonds_alone": 0.92, "in_the_pure_crystal": 4.1}, "1.5 THz": {"by_the_defects": 66, "by_their_mass_alone": 3.7, "by_their_bonds_alone": 43, "in_the_pure_crystal": 23}, "2 THz": {"by_the_defects": 33, "by_their_mass_alone": 2.3, "by_their_bonds_alone": 28, "in_the_pure_crystal": 88}}}, "lowest_resonance": "none up to 2.9 THz, below which over 90% of the pure crystal's heat is carried", "the_guest's_neighbours": [{"to": "4 In", "distance_Å": 2.71, "stretching_constant_eV_per_Å2": 7.2}], "As's_neighbours_in_the_pure_crystal": [{"to": "4 In", "distance_Å": 2.65, "stretching_constant_eV_per_Å2": 5.3}], "principal_stiffnesses_against_moving_that_atom_alone_eV_per_Å2": {"Sn": [10.5, 10.5, 10.5], "As in the pure crystal": [9.8, 9.8, 9.8]}}, "PBEsol": {"mean_conductivity_at_300_K_without_free_carriers_W_per_m_K": {"pure": 21.6, "1e17 per cm³": 21.5, "1e18 per cm³": 21.4, "1e19 per cm³": 20.1, "1e20 per cm³": 15.2, "1e21 per cm³": 8.89}, "defects_per_cm3_that_lower_it_by": {"a tenth": 1.6e+19, "half": 4.8e+20}, "with_1e20_defects_per_cm3": {"fall_at_300_K_percent": 29, "added_thermal_resistivity_at_300_K_m_K_per_kW": 19, "conductivity_at_300_K_with_part_of_the_scattering_W_per_m_K": {"the change of mass alone": 19.9, "the change of the bonds alone": 16.4}, "other_conductivities_W_per_m_K": {"at 200 K": {"pure": 37.1, "with_defects": 22.8}, "at 400 K": {"pure": 14.6, "with_defects": 11.3}, "at 600 K": {"pure": 8.51, "with_defects": 7.22}, "with boundaries that limit free paths to 20 nm, at 300 K": {"pure": 3.21, "with_defects": 2.65}, "with boundaries that limit free paths to 100 nm, at 300 K": {"pure": 7.06, "with_defects": 5.14}, "with boundaries that limit free paths to 1000 nm, at 300 K": {"pure": 14.2, "with_defects": 9.58}}, "below_which_half_of_the_heat_is_carried_by_relaxation_times_at_300_K": {"frequency_THz": {"pure": 1.0}, "free_path_nm": {"pure": 360}}, "mean_scattering_rates_of_phonons_at_300_K_per_ns": {"0.5 THz": {"by_the_defects": 0.077, "by_their_mass_alone": 0.012, "by_their_bonds_alone": 0.061, "in_the_pure_crystal": 3.2}, "1 THz": {"by_the_defects": 6.3, "by_their_mass_alone": 0.44, "by_their_bonds_alone": 3.4, "in_the_pure_crystal": 7.5}, "1.5 THz": {"by_the_defects": 53, "by_their_mass_alone": 4.3, "by_their_bonds_alone": 51, "in_the_pure_crystal": 40}, "2 THz": {"by_the_defects": 45, "by_their_mass_alone": 2.2, "by_their_bonds_alone": 39, "in_the_pure_crystal": 110}}}, "lowest_resonance": {"frequency_THz": 1.3}, "the_guest's_neighbours": [{"to": "4 In", "distance_Å": 2.71, "stretching_constant_eV_per_Å2": 6.8}], "As's_neighbours_in_the_pure_crystal": [{"to": "4 In", "distance_Å": 2.65, "stretching_constant_eV_per_Å2": 5.2}], "principal_stiffnesses_against_moving_that_atom_alone_eV_per_Å2": {"Sn": [9.7, 9.7, 9.7], "As in the pure crystal": [9.1, 9.1, 9.1]}}}, "agreement": "At 300 K, 1e20 of these defects per cm³ lower the mean conductivity by 28% in r²SCAN, 28% in HSE06 and 29% in PBEsol. So the methods roughly agree on the added resistivity, whose largest value is 1.41 times the smallest. Beside that of the As that it replaces, the guest's mean stiffness is 9% higher in r²SCAN, 7% higher in HSE06 and 7% higher in PBEsol. In every method the change of the bonds alone scatters more than that of mass. The lowest resonance is at 1.3 THz in PBEsol, but r²SCAN and HSE06 have none in the range that was searched.", "structure": {"host": {"cell_in_Å": {"r²SCAN": {"a": 6.131}, "HSE06": {"a": 6.109}, "PBEsol": {"a": 6.123}}, "sites_in_r²SCAN": [["In", "4a", 0.0, 0.0, 0.0], ["As", "4c", 0.25, 0.25, 0.25]], "starting_structure": "a measured one from the Crystallography Open Database"}, "the_guest's_place_in_r²SCAN_as_fractions_of_the_cell": [0.249, 0.249, 0.251], "nearby_atoms_in_r²SCAN_in_Å_from_the_guest_with_x_along_a_and_y_in_the_plane_of_a_and_b": [["Sn", 0.0, 0.0, 0.0], ["In", -1.57, -1.57, -1.58], ["In", 1.58, -1.57, 1.57], ["In", -1.57, 1.58, 1.57], ["In", 1.57, 1.57, -1.57], ["As", -3.09, -3.09, -0.02], ["As", 0.02, -3.09, 3.09], ["As", -3.09, 0.02, 3.09], ["As", 3.1, 3.1, -0.02], ["As", -3.1, -0.01, -3.11], ["As", 0.02, 3.1, -3.1], ["As", 3.11, -0.01, 3.1], ["As", 3.11, -3.1, 0.01], ["As", -0.01, -3.1, -3.11], ["As", 3.1, 0.02, -3.1], ["As", -3.1, 3.11, 0.01], ["As", -0.01, 3.11, 3.1]]}, "notes": {"on all the methods": ["These values are for this defect alone, spread at random, with no clusters or precipitates. The higher concentrations may be far more than the crystal can dissolve.", "A charged defect comes with free carriers or with other defects that balance its charge, and their own scattering is left out, as is any heat that carriers conduct. For a shallow dopant, the free carriers can scatter more than the dopant does.", "The charge's pull on the ions is included only within the supercell. In 16 tests in r²SCAN, carrying it on to 11 Å by Coulomb's law typically raised the added resistivity by about 10% (from −4 to +21%), so it's probably a little low here, unless other charges screen that pull. The rates at the lowest frequencies typically rose by half, and at most nearly threefold, while some others fell. In 56 more tests it moved the lowest resonance by over 10% in about a tenth, and at most by a factor of two.", "Spin–orbit coupling is left out.", "In r²SCAN, the added resistivity at 1e20 per cm³ changes by 1.7% without the finest mesh of wavevectors, by relaxation times, and by 15% if the second neighbours' own force constants come from the strain alone.", "The pure crystal's band gap closes, or nearly so, at Γ in r²SCAN and PBEsol. The supercells' k-points avoid Γ, and have a gap.", "The pure crystal's own force constants and scattering rates were calculated once beforehand, in 125 core-hours, which the runs below leave out.", "VASP prints its BRMIX warning once in a charged cell's first, rough run, since that starts from neutral atoms' density. That one is harmless."]}, "run_times": ["r²SCAN relaxation in VASP, 4 runs (64 to 216 atoms): 641 to 1,647 s each on 32 vCPUs (AMD EPYC, Intel Xeon).", "r²SCAN relaxation in VASP (64 atoms): 66 s on 16 vCPUs (AMD EPYC).", "r²SCAN force constants in VASP (64 atoms): 849 s on 16 vCPUs (Intel Xeon).", "the change in the force constants, and the supercell's stability, 4 runs: 1 to 2 s each on 4 vCPUs (AMD EPYC, Intel Xeon).", "r²SCAN force constants in VASP, 2 runs (216 atoms): 1,486 to 2,429 s each on 32 vCPUs (AMD EPYC).", "the T-matrix, and the Boltzmann equation in phono3py, 3 runs: 313 to 472 s each on 16 vCPUs (AMD EPYC, Intel Xeon).", "the scattering's phase shifts, for any resonances, 3 runs: 75 to 97 s each on 16 vCPUs (AMD EPYC, Intel Xeon).", "HSE06 relaxation in VASP (64 atoms): 432 s on 16 vCPUs (AMD EPYC).", "HSE06 force constants in VASP (64 atoms): 1,669 s on 16 vCPUs (AMD EPYC).", "PBEsol relaxation in VASP (64 atoms): 86 s on 16 vCPUs (Intel Xeon).", "PBEsol force constants in VASP (64 atoms): 176 s on 16 vCPUs (AMD EPYC)."]}